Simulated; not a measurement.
{"formula": "NbV5Ru4", "space_group": "P4/mmm", "property": "electric field gradients and quadrupole couplings", "method": {"name": "r²SCAN", "program": "dft", "known_error": "In our tests on 74 crystals, none a known magnet or with a U, 83 quadrupole couplings lay typically 10% from the measured ones, but small ones can be far off, and in four salts with nearly degenerate d orbitals Fe's Mössbauer splittings were mostly 1.6 to 3 times too large."}, "notes": ["The gradients are for atoms at rest. Vzz is the tensor's principal value of largest size. A coupling is the size of eQVzz/h, for the isotope's tabulated quadrupole moment Q (Stone, IAEA, INDC(NDS)-0833, 2021). A site's number counts its element's sites in the structure's order.", "The gradients are those of the magnetic state, whose order, uneven filling of the orbitals or slight distortion can give a site a gradient or an asymmetry that the structure's symmetry forbids. Where it makes a site's atoms differ, the largest is given. An NQR line leaves out the hyperfine field of that order, which would split it.", "The remaining notes are on the crystal's structure and ground state.", "r²SCAN can give a metal moments that are too large, or that the real one lacks, and can choose the wrong order."], "structure": {"cell": {"a": 3.016, "c": 15.226}, "sites": [["Nb", "1a", 0, 0, 0], ["V", "1d", 0.5, 0.5, 0.5], ["V", "2h", 0.5, 0.5, 0.1065], ["V", "2h", 0.5, 0.5, 0.3038], ["Ru", "2g", 0, 0, 0.2058], ["Ru", "2g", 0, 0, 0.4032]], "relaxed_in": "r²SCAN", "starting_structure": "a calculated one from the Alexandria database"}, "values": {"sites": {"Nb": {"Vzz_1e21_V_per_m2": 6.36, "asymmetry": 0.0, "Vzz_axis": "along c", "isotope": "93Nb", "quadrupole_coupling_size_MHz": 49.2, "highest_NQR_line_MHz": 8.2}, "V1": {"Vzz_1e21_V_per_m2": 0.08, "asymmetry": 0.0, "isotope": "51V", "quadrupole_coupling_size_MHz": 0.107, "highest_NQR_line_MHz": 0.023}, "V2": {"Vzz_1e21_V_per_m2": 0.28, "asymmetry": 0.0, "isotope": "51V", "quadrupole_coupling_size_MHz": 0.351, "highest_NQR_line_MHz": 0.075}, "V3": {"Vzz_1e21_V_per_m2": -0.1, "asymmetry": 0.0, "isotope": "51V", "quadrupole_coupling_size_MHz": 0.125, "highest_NQR_line_MHz": 0.027}, "Ru1": {"Vzz_1e21_V_per_m2": -3.03, "asymmetry": 0.0, "isotope": "101Ru", "quadrupole_coupling_size_MHz": 33.7, "highest_NQR_line_MHz": 10.1}, "Ru2": {"Vzz_1e21_V_per_m2": -1.76, "asymmetry": 0.0, "isotope": "101Ru", "quadrupole_coupling_size_MHz": 19.5, "highest_NQR_line_MHz": 5.86}}}, "ground_state": {"method": "r²SCAN", "program": "dft", "energy_above_hull_meV_per_atom": 86, "magnetic_order": "antiferromagnetic"}, "notes_on_the_results": {"notes": ["By Löwdin's projections, Nb's d orbitals hold 4.53 electrons, and dxy + dx²−y² − (dxz + dyz)/2 − dz² is +0.04, with z along the axis of Vzz. These counts move charge from anions to cations, so they compare only between sites with like neighbours, and to about 0.03 electron. A positive imbalance makes Vzz more positive, but uneven p orbitals, which aren't counted, often outweigh it.", "At V1, V2, V3, Ru1 and Ru2, a coarser mesh of k-points may change the gradient by up to a quarter, or by 0.04 × 10²¹ V/m² where it is small."]}, "run_times": {"this_property": ["r²SCAN single point with electric field gradients, 2 runs (20 atoms, spin-polarised): 1.7 min (324 k-points) and 2.6 min (900 k-points) on 16 vCPUs (AMD EPYC).", "r²SCAN single point (20 atoms, 392 k-points, spin-polarised): 1.9 min on 16 vCPUs (AMD EPYC).", "Together these used 99 vCPU-minutes."]}}